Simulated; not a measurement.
{"material": "amorphous Hf₇₇Ba₂₃ oxide", "family": "amorphous high-κ oxides", "design": {"base": "Hf", "second": "Ba", "second_percent": 23, "third": null, "third_percent": 0, "fourth": null, "fourth_percent": 0, "nitrogen": 0}, "nominal_atomic_percent": {"Ba": 8.3, "Hf": 27.8, "O": 63.9}, "method": "One cell of this glass, which learned potentials quenched from the melt and DFT then relaxed. One cell's values scatter about the glass's. Springs kept the hot anions from pairing. So fast a quench leaves more disorder than a real glass has, and the composition may really crystallise or unmix. VASP then calculated the cells in r²SCAN+rVV10 at one k-point, without spin. A cell counts as relaxed if no force is over 0.15 eV/Å. A learned potential proposes how the ions follow a strain or a field, and directions in which it slides are pinned. That can leave one cell's modulus a fifth too high. The moduli are Voigt's averages, an upper bound. Neighbours are counted within 1.32 times the cation's usual distance to its three nearest anions, and their means are over the cations. The mean bond length averages each kind of bond's median. The formation energy is from the elements' crystals and molecules, whose runs had their own cutoff and k-meshes, with no correction. The electrons' responses are plain r²SCAN's. The spectrum is of independent electrons on a finer mesh, with the empty bands raised by HSE06's shift. Tauc's line is fitted where α is 30,000 to 200,000 per cm, and no gap is given where it ends well below the cells' lowest transitions. The index is at 633 nm, from ε∞ in a finite field, with that spectrum's dispersion.", "check_against_measurements": {"summary": "Against measurements on dense films and bulk glasses of oxides and oxynitrides, this method's mean error, and its root-mean-square error in a change, were: density 1% low and 5% (45 cases); Young's modulus 18% low and 21% (29 cases); index 1% high and 3% (34 cases); dielectric constant κ 3% low and 37% (76 cases); Tauc gap 13% low and 23% (31 cases, and 1 with no value). Over amorphous materials of all sorts, they were 1% high and 2% for 50 bond lengths, and 1% high and 13% for 53 coordination numbers. No formation energy or thermal conductivity was compared.", "properties": {"density": {"bar": "met", "least_change_taken_as_resolved": "12%"}, "Young's modulus": {"bar": "missed, with an error in a change of 21% (23% among films), against a bar of 11% and 64% for predicting no change", "least_change_taken_as_resolved": "26%"}, "refractive index": {"bar": "missed, with an error in a change of 4.1% among films, against a bar of 3.5% and 19% for predicting no change", "least_change_taken_as_resolved": "7%"}, "dielectric constant κ": {"bar": "missed, with an error in a change of 37% (45% among films), against a bar of 15% and 90% for predicting no change", "least_change_taken_as_resolved": "57%"}, "Tauc gap": {"bar": "missed, with an error in a change of 23%, against a bar of 9% and 39% for predicting no change", "least_change_taken_as_resolved": "26%"}, "mean bond length": {"bar": "missed, with an error in a change of 2.7% among films, against a bar of 2% and 22% for predicting no change", "least_change_taken_as_resolved": "4%"}, "mean coordination number": {"bar": "missed, with an error in a change of 13% (15% among films), against a bar of 10% and 69% for predicting no change", "least_change_taken_as_resolved": "17%"}}}, "atoms_in_the_cell": {"Ba": 8, "Hf": 28, "O": 64}, "density_g_per_cm3": 8.285, "youngs_modulus_gpa": 105.9, "mean_coordination": 6.5, "mean_bond_length_angstrom": 2.278, "formation_energy_ev_per_atom": -3.672, "static_dielectric_constant": 16.143, "refractive_index": 1.999, "tauc_gap_ev": 5.664, "bulk_modulus_gpa": 93.774, "shear_modulus_gpa": 40.365, "electronic_dielectric_constant": 3.887, "hse06_gap_between_levels_at_gamma_ev": 5.296, "failures": [], "structure_from_the_learned_potential": {"cubic_cell_side_angstrom": 11.321, "positions_angstrom": {"Ba": [[5.545, 11.243, 1.974], [1.292, 10.073, 3.704], [9.953, 0.4, 6.571], [4.942, 4.346, 10.6], [9.141, 3.966, 0.815], [1.54, 2.479, 1.771], [1.806, 5.604, 5.897], [8.882, 4.184, 8.19]], "Hf": [[7.036, 1.225, 10.241], [7.939, 7.45, 7.151], [3.009, 10.082, 6.738], [3.709, 7.887, 0.846], [7.265, 7.862, 2.101], [1.185, 1.95, 9.681], [1.603, 1.658, 6.364], [9.572, 10.567, 9.801], [11.266, 8.145, 8.092], [10.124, 7.029, 4.719], [2.853, 7.473, 9.188], [4.79, 8.151, 4.728], [10.167, 3.244, 4.228], [3.912, 5.616, 3.075], [9.503, 0.184, 2.105], [0.828, 5.037, 10.484], [5.317, 5.537, 6.88], [0.778, 6.918, 1.883], [1.146, 10.159, 11.256], [9.482, 7.324, 10.714], [7.344, 5.551, 4.395], [7.147, 2.28, 4.523], [4.025, 2.108, 4.26], [4.488, 2.172, 7.339], [6.233, 10.572, 7.454], [8.113, 10.003, 4.34], [4.034, 0.084, 9.969], [6.399, 8.559, 10.355]], "O": [[8.181, 3.889, 3.516], [5.656, 1.732, 5.751], [6.066, 6.302, 3.034], [8.361, 9.629, 2.195], [3.201, 0.799, 3.102], [1.882, 8.936, 8.179], [2.035, 6.118, 3.226], [2.144, 6.778, 11.019], [0.01, 10.967, 1.399], [6.365, 7.094, 5.77], [2.974, 1.338, 8.527], [10.115, 5.44, 10.236], [10.249, 7.087, 1.122], [6.404, 9.034, 3.687], [5.672, 8.675, 0.983], [9.442, 7.201, 8.507], [6.868, 5.983, 8.091], [5.683, 2.312, 3.181], [3.424, 0.668, 5.961], [8.717, 5.892, 5.945], [2.286, 0.665, 11.035], [4.682, 7.464, 10.187], [7.768, 0.665, 3.41], [3.349, 3.711, 3.288], [0.644, 4.981, 1.126], [3.947, 8.012, 2.883], [3.735, 6.419, 7.782], [8.523, 0.566, 0.237], [5.707, 1.001, 8.492], [5.941, 10.505, 10.412], [7.532, 11.005, 5.988], [10.076, 9.758, 8.064], [2.295, 3.683, 10.118], [8.941, 2.607, 5.652], [0.508, 2.245, 4.832], [6.276, 4.251, 5.485], [5.032, 3.889, 8.042], [8.221, 0.339, 8.79], [2.9, 8.687, 5.371], [5.131, 1.495, 11.048], [8.834, 8.539, 5.56], [8.41, 9.12, 10.508], [0.433, 2.312, 7.829], [7.558, 6.999, 0.173], [8.559, 6.88, 3.34], [11.306, 7.891, 3.442], [1.053, 6.427, 8.774], [0.008, 7.464, 6.271], [0.044, 0.169, 9.958], [10.806, 5.095, 4.363], [11.197, 3.067, 10.637], [1.735, 8.693, 1.381], [4.271, 10.181, 8.331], [5.09, 9.762, 6.011], [4.19, 6.139, 5.084], [11.092, 8.833, 10.333], [6.862, 8.85, 8.25], [3.077, 3.106, 6.066], [1.168, 11.006, 6.37], [7.485, 3.116, 10.211], [9.984, 10.774, 3.987], [3.135, 9.586, 10.763], [10.165, 2.145, 2.506], [4.155, 5.939, 1.139]]}}, "structure_relaxed_by_dft": {"cubic_cell_side_angstrom": 11.259, "positions_angstrom": {"Ba": [[5.503, 11.163, 1.955], [1.282, 10.004, 3.682], [9.925, 0.349, 6.545], [5.019, 4.387, 10.582], [9.108, 3.975, 0.827], [1.521, 2.414, 1.762], [1.802, 5.62, 5.924], [8.845, 4.171, 8.102]], "Hf": [[6.974, 1.218, 10.181], [7.918, 7.47, 7.117], [3.007, 10.037, 6.7], [3.712, 7.844, 0.859], [7.235, 7.78, 2.072], [1.148, 1.91, 9.61], [1.569, 1.654, 6.331], [9.466, 10.503, 9.762], [11.202, 8.113, 8.046], [10.065, 7.001, 4.674], [2.829, 7.495, 9.175], [4.786, 8.112, 4.711], [10.107, 3.224, 4.203], [3.878, 5.568, 3.089], [9.472, 0.199, 2.062], [0.855, 4.99, 10.422], [5.298, 5.563, 6.89], [0.789, 6.866, 1.837], [1.14, 10.079, 11.165], [9.423, 7.239, 10.636], [7.299, 5.468, 4.404], [7.147, 2.122, 4.632], [4.0, 2.065, 4.266], [4.401, 2.239, 7.355], [6.224, 10.636, 7.359], [8.076, 9.974, 4.255], [4.016, 0.085, 9.908], [6.354, 8.493, 10.245]], "O": [[8.126, 3.79, 3.559], [5.587, 1.729, 5.831], [6.027, 6.222, 3.018], [8.351, 9.54, 2.159], [3.218, 0.745, 3.078], [1.85, 8.953, 8.156], [2.011, 6.106, 3.229], [2.083, 6.747, 11.003], [0.032, 10.918, 1.358], [6.354, 7.068, 5.745], [2.899, 1.296, 8.451], [10.097, 5.364, 10.152], [10.165, 6.94, 1.116], [6.388, 8.966, 3.641], [5.662, 8.616, 0.954], [9.407, 7.115, 8.458], [6.816, 6.054, 8.124], [5.688, 2.249, 3.266], [3.387, 0.679, 5.917], [8.68, 5.887, 5.932], [2.272, 0.627, 10.968], [4.658, 7.367, 10.149], [7.741, 0.658, 3.283], [3.335, 3.663, 3.269], [0.67, 4.911, 1.133], [3.944, 7.98, 2.881], [3.723, 6.533, 7.708], [8.52, 0.508, 0.154], [5.621, 1.045, 8.496], [5.899, 10.448, 10.382], [7.466, 11.174, 5.802], [9.913, 9.65, 8.014], [2.298, 3.64, 10.006], [8.94, 2.567, 5.677], [0.515, 2.206, 4.767], [6.286, 4.212, 5.594], [4.932, 3.951, 8.068], [8.089, 0.296, 8.683], [2.891, 8.618, 5.362], [5.093, 1.501, 11.014], [8.777, 8.554, 5.52], [8.338, 9.024, 10.451], [0.36, 2.315, 7.776], [7.493, 6.895, 0.136], [8.502, 6.798, 3.33], [11.215, 7.861, 3.369], [1.063, 6.416, 8.717], [0.017, 7.484, 6.21], [0.036, 0.127, 9.826], [10.753, 5.07, 4.367], [11.15, 3.006, 10.631], [1.75, 8.675, 1.37], [4.305, 10.137, 8.263], [5.096, 9.759, 5.931], [4.19, 6.088, 5.071], [10.984, 8.768, 10.283], [6.843, 8.902, 8.149], [3.025, 3.118, 6.054], [1.158, 10.933, 6.332], [7.453, 3.105, 10.16], [9.957, 10.734, 3.94], [3.111, 9.461, 10.614], [10.123, 2.136, 2.463], [4.092, 5.897, 1.149]]}}, "run_times": ["melt and quench on the learned potential PET-MAD-S 1.6 (with VASP's single points, to correct its pressure), 6 runs (100 to 102 atoms): 3,721 to 7,865 s each on 4 vCPUs (AMD EPYC, Intel Xeon).", "r²SCAN+rVV10 relaxation in VASP, 6 runs (100 to 102 atoms): 605 to 1,178 s each on 16 vCPUs (AMD EPYC, Intel Xeon).", "r²SCAN response to a field in VASP, 4 runs (100 to 102 atoms): 967 to 2,583 s each on 16 vCPUs (AMD EPYC, Intel Xeon).", "r²SCAN+rVV10 force constants in VASP, 4 runs (100 to 102 atoms): 618 to 1,374 s each on 16 vCPUs (AMD EPYC).", "r²SCAN+rVV10 elastic constants in VASP, 6 runs (100 to 102 atoms): 931 to 1,847 s each on 16 vCPUs (AMD EPYC, Intel Xeon).", "HSE06 levels in VASP, 4 runs (100 to 102 atoms): 389 to 590 s each on 16 vCPUs (AMD EPYC).", "r²SCAN optical spectrum in VASP, 4 runs (100 to 102 atoms): 590 to 1,168 s each on 16 vCPUs (AMD EPYC, Intel Xeon)."]}